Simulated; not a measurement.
{"formula": "Cd2(SeO4)(OH)2", "space_group": "C2/c", "property": "refractive index and optical absorption", "method": {"name": "r²SCAN by independent particles, moved to HSE06's gap, without excitons, local fields, phonons or spin–orbit coupling", "program": "dft", "known_error": "In our tests on 54 crystals with direct gaps over 1.2 eV, it missed the refractive index measured below the gap by 3% on average, while Abbe numbers were about a quarter too high, and absorption near the edge was often only half the measured."}, "notes": ["The onsets share the error of HSE06's gap. In our tests on 31 oxides and halides of Zn, Cd, Ga, In, Ge, Sn or Sb, HSE06's gap was nearly always narrower than the measured one, by 0.55 eV on average.", "The remaining notes are on the crystal's structure and ground state.", "The gap in r²SCAN is typically 20 to 30% too narrow, by our tests."], "structure": {"cell": {"a": 12.019, "b": 7.857, "c": 6.476, "beta": 115.96}, "sites": [["Cd", "8f", 0.2465, 0.097, 0.1796], ["H", "8f", 0.0964, 0.1405, 0.6985], ["Se", "4e", 0, 0.3123, 0.25], ["O", "8f", 0.0448, 0.1942, 0.0909], ["O", "8f", 0.1165, 0.4342, 0.4206], ["O", "8f", 0.185, 0.1353, 0.7951]], "relaxed_in": "r²SCAN", "starting_structure": "a guess, made by putting other elements into another crystal's structure, and relaxing or resizing it with learned potentials"}, "values": {"refractive_index_at_long_wavelengths": 1.75, "electronic_permittivity": 3.08, "refractive_index_at_589_nm": 1.78, "refractive_index_at_589_nm_by_polarisation": {"at 8° from a": 1.77, "along b": 1.78, "nearly perpendicular to the ab plane": 1.79}, "birefringence_at_long_wavelengths": 0.016, "birefringence_at_589_nm": 0.016, "abbe_number": 40, "onset_of_direct_absorption_at_1_per_μm_eV": 4.59, "onset_above_band_gap_eV": 0.73, "onset_of_direct_absorption_at_10_per_μm_eV": 5.56, "direct_absorption_at_589_nm_per_μm": 0, "efficiency_of_an_ideal_solar_cell_0.5_μm_thick_by_direct_absorption_percent": 0.0}, "ground_state": {"method": "r²SCAN", "program": "dft", "energy_above_hull_meV_per_atom": 0, "magnetic_order": "none"}, "notes_on_the_results": {"notes": ["Every transition is moved up by 1.18 eV, which makes the least direct gap 4.01 eV, as in HSE06. The band gap in HSE06 is 3.85 eV, and without phonons nothing is absorbed between the two.", "The transition across r²SCAN's least direct gap, at Γ, is weak: its Kane energy 2|p|²/m is 0.33 eV, as a mean over polarisations. The first transition at that point whose mean Kane energy is 1 eV or more lies 1.07 eV higher.", "Direct absorption that is under 1 per μm, but can still matter in a thick piece, begins at the least direct gap of 4.01 eV.", "Some polarisation reaches 1 per μm at 4.07 eV, and at 5.16 eV all of them do, a spread of 1.09 eV. The first polarisation lies at 18° from c and the last nearly perpendicular to the bc plane, 81° apart.", "Up to 11 eV, the mean ε₂, smoothed by 0.1 eV, has peaks of 2.2 at 7.5 eV and 3.1 at 10.1 eV."]}, "run_times": {"this_property": ["HSE06 single point with band energies (22 atoms, 36 k-points, bands at 5 k-points): 35 s on 16 vCPUs (Intel Xeon).", "r²SCAN single point with independent-particle optics (22 atoms, 72 k-points, 36-point k-mesh for the optics, 156 bands, k·p interpolation between the k-points): 87 s on 4 vCPUs (Intel Xeon).", "r²SCAN single point with independent-particle optics (22 atoms, 72 k-points, 1 k-point for the optics, 34 empty bands): 19 s on 4 vCPUs (AMD EPYC).", "Together these used 16 vCPU-minutes."]}}